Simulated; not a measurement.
{"formula": "NH4Cu(HSeO3)2Cl", "space_group": "Pnma", "property": "relaxed structure and formation energy", "method": {"name": "r²SCAN+U (U = 3 eV on Cu)", "program": "dft", "known_error": "On oxides, oxysalts and halides of mono- and divalent Cu in our tests, each left out of the fit of its elements' energies, it missed measured formation enthalpies by 0.02 eV per atom on average. Its competing phases and elements may have used any of our builds. Put on one zero, their energies agreed within 0.13 meV per atom in nine of ten, but about one magnetic run in fifty ended in another state."}, "notes": ["The hull is built from a list of measured and predicted phases of these elements, in the same method. Most of those were relaxed by a learned potential and then loosely by DFT, which in a few left the potential's cell as it was.", "The energies of the metals with a U, and of O₂, F₂ and Cl₂, each have a shift that is fitted to measured formation enthalpies.", "The formation energy leaves out zero-point energy, which matters with so much hydrogen, and in our tests those of compounds rich in N–H bonds lay 0.06 to 0.19 eV per atom below their measured enthalpies.", "A label such as H1 counts that element's sites, in the structure's order.", "In our tests on ten oxides and oxychlorides of divalent Cu, the gap in r²SCAN with a U missed measured ones by 0.4 eV on average, and was from 1.0 too narrow to 0.4 too wide.", "r²SCAN+U can choose the wrong magnetic order, or give one to a crystal that really has none."], "caution": "Some of these results are doubtful; see the notes after them.", "values": {"formation_energy_eV_per_atom": -0.845, "energy_above_hull_meV_per_atom": 45, "band_gap_eV": 2.44, "gap_is_direct": false, "least_direct_gap_eV": 2.45, "density_g_per_cm3": 3.14, "volume_Å3_per_atom": 11.59, "magnetic_order": "antiferromagnetic", "kind_of_order_is_decided_in_this_method": true, "net_moment_μB_per_formula_unit": 0.0, "dimensions_of_bonding": 3, "is_polar": false, "nearest_neighbours_Å": {"H–O": 1.01, "N–H": 1.02, "Se–O": 1.7, "Cu–O": 1.95, "H–Cl": 2.18}, "neighbours": {"N": "4 H (1 at 1.02, 2 at 1.03 and 1 at 1.04 Å)", "H1": "1 N at 1.02 Å, facing 2 O at 2.21 Å (N–H···O 135°)", "H2": "1 N at 1.04 Å, facing 1 Cl at 2.18 Å (N–H···Cl 167°)", "H3": "1 O at 1.01 Å, facing 1 O at 1.59 Å (O–H···O 170°)", "H4": "1 N at 1.03 Å, facing 1 O at 1.96 Å (N–H···O 162°)", "Cu": "4 O at 1.95 Å and 2 Cl at 3.05 Å", "Se": "3 O (2 at 1.70 and 1 at 1.75 Å) [SeO₃ trigonal pyramid]", "Cl": "1 H at 2.18 Å (bonded to another atom) and 2 Cu at 3.05 Å (Cu–Cl–Cu 165°)", "O1": "1 H at 1.59 Å (bonded to another atom), 1 Se at 1.70 Å and 1 Cu at 1.95 Å (Se–O–Cu 119°)", "O2": "1 H at 1.01 Å and 1 Se at 1.75 Å", "O3": "1 Se at 1.70 Å and 1 Cu at 1.95 Å (Se–O–Cu 118°)"}, "shortest_distances_of_other_pairs_Å": {"Cu–Se": 3.13}, "lowest_mixture_of_other_formulas": [{"formula": "H2O", "space_group": "Cmc2_1", "share_of_atoms": 0.397, "formation_energy_eV_per_atom": -1.094, "structure_is_from": "the Materials Project"}, {"formula": "Cu(HSeO3)2", "space_group": "P2_1/c", "share_of_atoms": 0.324, "formation_energy_eV_per_atom": -0.941, "structure_is_from": "the Materials Project"}, {"formula": "CuCl2", "space_group": "C2/m", "share_of_atoms": 0.088, "formation_energy_eV_per_atom": -0.75, "structure_is_from": "the Materials Project"}, {"formula": "H2SeO3", "space_group": "P2_12_12_1", "share_of_atoms": 0.088, "formation_energy_eV_per_atom": -0.956, "structure_is_from": "the Materials Project"}, {"formula": "N2", "share_of_atoms": 0.059}, {"formula": "Se", "share_of_atoms": 0.044}], "energy_above_that_mixture_meV_per_atom": 45}, "structure": {"cell": {"a": 8.967, "b": 12.081, "c": 7.277}, "sites": [["N", "4c", 0.1747, 0.25, 0.3501], ["H", "4c", 0.0795, 0.25, 0.428], ["H", "4c", 0.1424, 0.25, 0.2133], ["H", "8d", 0.0548, 0.5752, 0.6079], ["H", "8d", 0.2357, 0.1799, 0.3775], ["Cu", "4a", 0, 0, 0], ["Se", "8d", 0.192, 0.5763, 0.3407], ["Cl", "4c", 0.0235, 0.25, 0.952], ["O", "8d", 0.045, 0.5005, 0.2619], ["O", "8d", 0.1089, 0.634, 0.536], ["O", "8d", 0.209, 0.5276, 0.9399]], "relaxed_in": "r²SCAN+U (U = 3 eV on Cu)", "before_relaxation": {"source": "a calculated one from the Materials Project", "space_group": "Pnma", "cell": {"a": 9.065, "b": 12.277, "c": 7.425}, "sites": [["N", "4c", 0.1859, 0.25, 0.3199], ["H", "4c", 0.0722, 0.25, 0.3215], ["H", "4c", 0.2187, 0.25, 0.1875], ["H", "8d", 0.0536, 0.5746, 0.6107], ["H", "8d", 0.2269, 0.1808, 0.38], ["Cu", "4a", 0, 0, 0], ["Se", "8d", 0.1916, 0.5763, 0.3426], ["Cl", "4c", 0.0204, 0.25, 0.9506], ["O", "8d", 0.0434, 0.5007, 0.2621], ["O", "8d", 0.107, 0.6336, 0.5381], ["O", "8d", 0.2093, 0.5286, 0.9408]]}}, "notes_on_the_results": {"notes": ["DFT reaches this structure both by itself and after a learned potential has taken the relaxation's first steps. No distortion of lower symmetry was looked for, except any that an order of spins or orbitals brings, so the crystal may be unstable against one.", "Through its 2 Cl and 4 O, Cu shares corners with 2 Cu (Cu–Cl–Cu 165°) and 4 Se. Through its 3 O, Se shares corners with 2 Cu. That count leaves out N.", "The formation energy is relative to N₂ molecules, H₂ molecules, Cu's fitted energy, trigonal Se, Cl₂'s fitted energy and O₂'s fitted energy.", "Occupations of the d shells' natural orbitals, out of 1 for each spin, with U = 3 eV on Cu: Cu, majority 1.00 × 2, 0.99 × 3 and minority 1.00 × 2, 0.99, 0.98, 0.31.", "The electrons with a U may settle in several states, and this is the lowest that a search found in this cell.", "The band gap is indirect, from the zone-boundary point k = (0.5, 0, 0.5) to the zone-boundary point k = (0.5, 0.5, 0). The least direct gap lies at the zone-boundary point k = (0.5, 0, 0.5). Here k is in the reciprocal axes of the conventional cell."]}, "run_times": {"relaxation_and_ground_state": ["The learned potential PET-MAD, first guess at the structure, which DFT may not use (68 atoms): 29 s on 4 vCPUs (AMD EPYC).", "r²SCAN+U single point, 22 runs (spin-polarised): from 11 s (68 atoms, 8 k-points, light settings) to 2.2 min (136 atoms, 9 k-points, light settings) on 16 vCPUs, summing to 11 min.", "r²SCAN+U single point (68 atoms, 12 k-points, light settings): 24 s on 4 vCPUs (AMD EPYC).", "r²SCAN+U search for the lowest filling of the orbitals, 2 runs (68 atoms, 4 k-points, spin-polarised, light settings): 78 to 85 s each on 4 vCPUs (Intel Xeon).", "r²SCAN+U search for the lowest filling of the orbitals (68 atoms, 4 k-points, spin-polarised, light settings): 20 s on 16 vCPUs (Intel Xeon).", "r²SCAN+U relaxation, 4 runs (68 atoms, spin-polarised): from 50 s (8 k-points, 8 steps) to 86 s (48 k-points, 3 steps) on 16 vCPUs, summing to 4.1 min.", "r²SCAN+U single point with band energies, 2 runs (68 atoms, 48 k-points, spin-polarised): 87 s (bands at 48 k-points) and 92 s (bands at 58 k-points) on 16 vCPUs (AMD EPYC).", "Together these used 5.2 vCPU-hours."]}}